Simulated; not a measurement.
{"formula": "Hf2Mn4Al3C3", "space_group": "C2/c", "property": "Bader charges", "method": {"name": "r²SCAN, with Bader's analysis of the density", "program": "our DFT code", "known_error": "In our tests on over 100 crystals, our DFT code's and VASP's mean charges of an element differed by 0.01 e in the median, and by about 0.3 e at most, in perchlorates, where our DFT code's match a calculation with all the electrons."}, "notes": ["Sites are numbered by element in the order of the structure's list, and are given only where an element's atoms differ by 0.05 e or more.", "A Bader charge is not an oxidation state: in a salt it's usually smaller, and in an alloy it also counts how the atoms share the space.", "Our own script averages the atoms' charges, and gives any maximum of the density on a bond between two like atoms of a non-metal or metalloid to those atoms.", "Electrons between the atoms, as in an electride, count as an atom's unless the density has a maximum there.", "The values leave out spin–orbit coupling.", "The remaining notes are on the crystal's structure and ground state.", "r²SCAN can give a metal moments that are too large, or that the real one lacks, and can choose the wrong order."], "values": {"mean_charges_e": {"Hf": 1.71, "Mn": 0.32, "Al": 0.04, "C": -1.61}, "charges_of_unlike_sites_e": {"Al1": 0.01, "Al2": 0.06}, "mean_basin_volumes_Å3": {"Hf": 13.4, "Mn": 11.8, "Al": 14.7, "C": 10.6}}, "structure": {"cell": {"a": 8.972, "b": 5.21, "c": 13.161, "beta": 103.31}, "sites": [["Hf", "8f", 0.0459, 0.0834, 0.8875], ["Mn", "8f", 0.1086, 0.4132, 0.0784], ["Mn", "8f", 0.2263, 0.417, 0.4216], ["Al", "4e", 0, 0.4302, 0.25], ["Al", "8f", 0.2431, 0.1594, 0.2496], ["C", "4c", 0.25, 0.25, 0], ["C", "8f", 0.0857, 0.2574, 0.5]], "relaxed_in": "r²SCAN", "starting_structure": "a calculated one from the Open Quantum Materials Database"}, "ground_state": {"method": "r²SCAN", "program": "our DFT code", "energy_above_hull_meV_per_atom": 104, "magnetic_order": "ferrimagnetic"}, "notes_on_the_results": {"notes": ["The remaining notes are on the crystal's structure and ground state.", "Its opposed Mn moments are equal, as in an antiferromagnet, and it counts as ferrimagnetic only because no symmetry relates their sites."]}, "run_times": {"this_property": ["Our DFT code, r²SCAN single point with Bader charges (24 atoms, 297 k-points, spin-polarised): 4.0 min on 16 vCPUs (Intel Xeon)."]}}